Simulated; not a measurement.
{"formula": "MnCo5Ga2", "space_group": "I4/mmm", "property": "magnetocrystalline anisotropy and orbital moments", "method": {"name": "r²SCAN with spin–orbit coupling, in the projected form, by second variation, summed by tetrahedra, without the spins' canting", "program": "dft", "known_error": "On 20 ferromagnetic metals in our tests, given their measured structures and orders, it had the measured easy direction for 16 and the anisotropy constant within a factor of two for 10, but another order can reverse its sign. r²SCAN has no unique form for spins that can tilt. On 60 random magnets with small cells, in the DFT code but with smearing, older PAW data and coarser k-meshes, the spin–orbit part in its multicollinear form, which we trust less, differed from the projected form's by a median of 21%, and had the other sign for 6."}, "notes": ["Spin–orbit coupling is added to the collinear state by second variation. In r²SCAN the spin moments within atomic spheres are Mn 3.25, Co1 2.26, Co2 1.40, Ga −0.06 μB. The magnetic atoms are taken to be those of Mn, Co1 and Co2.", "The anisotropy field is 2K/M, the magnetic hardness is √(K/μ₀M²), and the bound on the energy product is for a coercivity as large as that field.", "The anisotropy is for 0 K, and includes the dipolar energy. We haven't tested the orbital moments against measurements.", "An element's sites are numbered as they come in the structure.", "The remaining notes are on the crystal's structure and ground state.", "r²SCAN puts the magnetic metals Cr, Fe and Co too low in energy beside many of their compounds, so one that has been made can seem unstable, most of all where that element is among its competing phases.", "r²SCAN can give a metal moments that are too large, or that the real one lacks, and can choose the wrong order."], "structure": {"cell": {"a": 4.063, "c": 11.256}, "sites": [["Mn", "2a", 0, 0, 0], ["Co", "2b", 0, 0, 0.5], ["Co", "8g", 0, 0.5, 0.1212], ["Ga", "4e", 0, 0, 0.2492]], "relaxed_in": "r²SCAN", "starting_structure": "a calculated one from the Alexandria database"}, "values": {"anisotropy_constant_MJ_per_m3": 0.11, "anisotropy_energy_meV_per_magnetic_atom": 0.01, "easy_axis": "c", "direction_is_clear_of_the_k_point_error": true, "anisotropy_field_T": 0.21, "magnetic_hardness_parameter": 0.28, "bound_on_the_energy_product_kJ_per_m3": 181, "spin_magnetisation_T": 1.31, "orbital_moments_μB": {"spins along c": {"Mn": 0.018, "Co1": 0.073, "Co2": 0.049}, "spins along a": {"Mn": 0.015, "Co1": 0.074, "Co2": 0.044}}}, "ground_state": {"method": "r²SCAN", "program": "dft", "energy_above_hull_meV_per_atom": 28, "magnetic_order": "ferromagnetic"}, "notes_on_the_results": {"notes": ["The easy axis is c. Spins at right angles to it, along a, cost 0.0104 meV per magnetic atom more, so K = 0.107 MJ/m³, to within about 0.030 from the k-points and how they are summed.", "In meV per magnetic atom, the energy along a less that along c is made of +0.0301 from spin–orbit coupling in second variation with smearing, +0.0035 from removing the smearing and −0.0232 from the dipolar fields between the atoms (without a sample's shape). Half the change in each element's spin–orbit energy is Mn +0.0156, Co +0.0109, Ga +0.0046. That splits what two elements cause together equally between them, and would add up to the first part if second order were exact.", "Orbital moments are means over a site's atoms, projected on orthogonalised (Löwdin) atomic orbitals, in second variation, and positive where parallel to the atom's spin.", "The dipolar part is summed over the spin density of the run without spin–orbit coupling. It leaves out each atom's field on itself, taking an atom to be all the points that lie nearest to it. With touching spheres as the atoms, it would be −0.0230 meV per magnetic atom, in place of −0.0232.", "In its projected form, r²SCAN sees the spin density only along the direction that is being tested, so a tilt of the spins away from that direction has no exchange field. Symmetry lets the spins cant when they lie along some of these directions. The projected form leaves out the energy of that canting, which can exceed the whole anisotropy, and reverse its sign.", "The finest k-mesh has 4,096 points. The directions' energies are summed on it by tetrahedra, which have no smearing but converge more slowly with the k-mesh. The density, the spin and orbital moments and the elements' shares have a Gaussian smearing of 0.1 eV. The PAW data and the cutoff, of 561 eV, are the defaults of the DFT code."]}, "run_times": {"this_property": ["r²SCAN single point (8 atoms, 512 k-points, spin-polarised): 17 s on 4 vCPUs (Intel Xeon).", "NumPy and SciPy, dipolar sum over the spin density: 3 s on 4 vCPUs (Intel Xeon).", "r²SCAN single point with force-theorem magnetic anisotropy, continued from the converged state, 2 runs (8 atoms, 512 k-points, spin-polarised): 44 s and 2.3 min (4,096-point k-mesh for the non-self-consistent bands) on 4 vCPUs (Intel Xeon).", "Together these used 13 vCPU-minutes."]}}